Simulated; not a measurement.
{"material": "AlN with Yb on 33.3% of the cation sites, stress-free", "wanted": "its permittivity, stiffness and piezoelectric constants", "series": ["AlN with 16 X on cation sites, in a cell of 48 formula units, stress-free: the element X changes", "AlN with n Yb on cation sites, in a cell of 48 formula units, stress-free: the number n changes"], "method": "Plane-wave PAW DFT in our DFT code, at 0 K, in a neutral periodic cell of 48 formula units, Al32Yb16N48, with a smooth cutoff centred at 570 eV (510 in HSE06). Structures were searched with the learned potential PET-MAD, and relaxed on the forces of r²SCAN+rVV10. The cations are in one fixed quasi-random arrangement. The cell's a and c are relaxed, and it keeps its hexagonal shape. The 4f shell of Yb is held in the core. Values in r²SCAN, PBEsol, LDA and HSE06 are each relaxed again in that functional, on its own lattice. Gaps are between the last filled and the first empty level on four k-points that include Γ, after a search for lower electronic states. Optical permittivities and Born charges are by perturbation theory, on k-points that our DFT code refines. The ions' harmonic response, the stiffness and the Berry phases are by finite differences on the k-point (¼, ¼, ¼), and in HSE06 on those four points.", "definitions": "Permittivities are relative and at fixed strain, stiffnesses are at fixed field, and piezoelectric constants are the proper ones. All are those of one domain, with no part from moving walls, hopping defects or a change of phase. Axis 3 is c, from a cation to the anion that it bonds along c, and the tensors are averaged about it. d33f = e33/C33 and e31f = e31 − e33·C13/C33 are a clamped film's, kt² = e33²/(e33² + ε₀·ε33·C33), and the sound speed is the longitudinal one at open circuit. The effective polar frequency is that at which one vibration with all the Born charges' strength would give the ions' part of the permittivity. The shifts are means along axis 3, for a field or a strain along it, and linearity is tested only there. Coordinations are Hoppe's effective ones.", "known_errors": ["Mean errors of r²SCAN+rVV10 against measurements at room temperature, with marks that were set beforehand: undoped wurtzites' stiffness, 5% on 15 values (mark 10%); undoped wurtzites' piezoelectric constants, 17% on 6 values (mark 20%); undoped wurtzites' static permittivity, 8% on 5 values (mark 15%); AlScN's stiffness, 5% on 14 values (mark 10%) and 8% on 6 changes with doping (mark 50%); AlScN's piezoelectric constants e, 10% on 11 values (mark 20%) and 22% on 2 changes with doping (mark 50%); AlScN's piezoelectric constants d, 13% on 7 values (mark 30%); d33 in wurtzite alloys other than AlScN, 57% on 4 values (mark 30%), which misses; their gain in d33, 37% on 6 changes with doping (mark 50%); AlN alloys' coupling, 36% on 7 values (mark 30%) and 65% on 2 changes with doping (mark 50%), which misses; AlN alloys' sound speed, 6% on 5 values (mark 7%) and 20% on 3 changes with doping (mark 50%); AlN alloys' static permittivity, 19% on 8 values (mark 20%); wurtzites' optical permittivity, 12% on 11 values (mark 10%) and 37% on 5 changes with doping (mark 50%), which misses.", "For AlN and its alloys alone, the sizes were off by these amounts: static permittivity −35 to +15% (9 values); constants e −13 to +24% (14 values); constants d −22 to +28% (9 values); coupling −4 to +94% (7 values); stiffness −16 to +14% (19 values); optical permittivity −6 to −3% (3 values).", "Most alloys' measured values are films' or resonators', and laboratories differ by up to about half, so that error may not all be the method's. Strained films, GaN's piezoelectric constants and hosts other than AlN, GaN and ZnO weren't checked against measurements.", "Against denser k-meshes, in three alloys, the semilocal permittivities, stiffnesses and e33 moved by 0.2% at most, and the shears' e by under 2%.", "In 8 polar cells VASP, along our DFT code's patterns of shifts, differed on average by 12.6% in the ions' part of ε33, 1.2% in e33 and 0.3% in C33.", "In 12 nitride alloys, the standard deviation between two or three quasi-random arrangements was 0 to 8% in e33, 1 to 12% in d33f and 0 to 5% in ε33."], "phases": {"wurtzite": {"static_permittivity_33": {"r²SCAN+rVV10": 12.47, "r²SCAN": 12.5, "PBEsol": 13.19, "LDA": 12.93, "HSE06": 12.5}, "static_permittivity_11": {"r²SCAN+rVV10": 9.44, "r²SCAN": 9.47, "PBEsol": 9.96, "LDA": 9.77, "HSE06": 9.32}, "optical_permittivity_33": {"r²SCAN+rVV10": 5.16, "r²SCAN": 5.14, "PBEsol": 5.67, "LDA": 5.6, "HSE06": 4.96}, "optical_permittivity_11": {"r²SCAN+rVV10": 5.01, "r²SCAN": 4.98, "PBEsol": 5.47, "LDA": 5.42, "HSE06": 4.8}, "e33_C_per_m2": {"r²SCAN+rVV10": 2.19, "r²SCAN": 2.12, "PBEsol": 2.27, "LDA": 2.37, "HSE06": 2.18}, "e31_C_per_m2": {"r²SCAN+rVV10": -0.77, "r²SCAN": -0.73, "PBEsol": -0.77, "LDA": -0.8, "HSE06": -0.76}, "e15_C_per_m2": {"r²SCAN+rVV10": -0.34, "r²SCAN": -0.32, "PBEsol": -0.34, "LDA": -0.35, "HSE06": -0.33}, "d33_pm_per_V": {"r²SCAN+rVV10": 17.8, "r²SCAN": 16.9, "PBEsol": 21.2, "LDA": 21.6, "HSE06": 17.8}, "d31_pm_per_V": {"r²SCAN+rVV10": -7.3, "r²SCAN": -6.9, "PBEsol": -8.6, "LDA": -8.8, "HSE06": -7.3}, "d15_pm_per_V": {"r²SCAN+rVV10": -3.9, "r²SCAN": -3.7, "PBEsol": -4.2, "LDA": -4.1, "HSE06": -3.8}, "d33f_pm_per_V": {"r²SCAN+rVV10": 9.62, "r²SCAN": 9.3, "PBEsol": 10.92, "LDA": 10.91, "HSE06": 9.71}, "e31f_C_per_m2": {"r²SCAN+rVV10": -1.99, "r²SCAN": -1.89, "PBEsol": -2.13, "LDA": -2.25, "HSE06": -1.97}, "thickness_coupling_kt2_percent": {"r²SCAN+rVV10": 16.0, "r²SCAN": 15.1, "PBEsol": 17.5, "LDA": 18.4, "HSE06": 16.0}, "C33_GPa": {"r²SCAN+rVV10": 227, "r²SCAN": 228, "PBEsol": 208, "LDA": 217, "HSE06": 224}, "C11_GPa": {"r²SCAN+rVV10": 276, "r²SCAN": 276, "PBEsol": 262, "LDA": 275, "HSE06": 275}, "C12_GPa": {"r²SCAN+rVV10": 139, "r²SCAN": 135, "PBEsol": 135, "LDA": 144, "HSE06": 136}, "C13_GPa": {"r²SCAN+rVV10": 127, "r²SCAN": 125, "PBEsol": 125, "LDA": 133, "HSE06": 125}, "C44_GPa": {"r²SCAN+rVV10": 86, "r²SCAN": 86, "PBEsol": 81, "LDA": 84, "HSE06": 87}, "sound_speed_along_c_km_per_s": {"r²SCAN+rVV10": 6.67, "r²SCAN": 6.66, "PBEsol": 6.45, "LDA": 6.53, "HSE06": 6.65}, "gap_eV": {"r²SCAN+rVV10": 3.47, "r²SCAN": 3.49, "PBEsol": 2.92, "LDA": 3.02, "HSE06": 4.16}, "lattice_constants_A": {"r²SCAN+rVV10": [3.322, 5.121], "r²SCAN": [3.327, 5.136], "PBEsol": [3.329, 5.114], "LDA": [3.302, 5.064], "HSE06": [3.33, 5.127]}, "what_explains_them_in_r²SCAN+rVV10": {"c_over_a": 1.541, "mean_u": 0.393, "least_and_most_buckling_of_a_column_A": [0.29, 0.7], "volume_per_cation_site_A3": 24.48, "density_g_per_cm3": 6.084, "by_element": {"Al": {"coordination": 3.9, "bond_A": 1.918, "bader_charge_e": 2.49, "born_charge_11_33_e": [2.62, 2.73], "shift_against_N_pm_per_MV_per_cm": 0.27, "shift_against_N_pm_per_percent_of_strain": 0.93}, "Yb": {"coordination": 4.0, "bond_A": 2.185, "bader_charge_e": 1.91, "born_charge_11_33_e": [2.93, 3.2], "shift_against_N_pm_per_MV_per_cm": 0.44, "shift_against_N_pm_per_percent_of_strain": 2.27}, "N": {"coordination": 3.5, "bond_A": 1.963, "bader_charge_e": -2.29, "born_charge_11_33_e": [-2.72, -2.89]}}, "largest_shear_stress_that_the_held_shape_leaves_GPa": 1.1, "effective_polar_frequency_11_33_per_cm": [571, 470], "ions'_part_of_the_permittivity_33": {"linear": 7.31, "between fields of ±1 MV/cm": 7.3}, "with_the_ions_clamped": {"e33_C_per_m2": -0.49, "C33_GPa": 366}, "ions'_part_of_e33_C_per_m2": {"linear": 2.67, "between strains of ±0.5%": 2.67}}}}, "changes": {"from": "AlN, stress-free", "the wurtzite phase's static permittivity along c": {"r²SCAN+rVV10": 3.32, "r²SCAN": 3.33, "PBEsol": 3.4, "LDA": 3.4, "HSE06": 3.35, "methods_agree_on_the_sign": "yes"}, "the wurtzite phase's e33, in C/m²": {"r²SCAN+rVV10": 0.68, "r²SCAN": 0.66, "PBEsol": 0.68, "LDA": 0.73, "HSE06": 0.65, "methods_agree_on_the_sign": "yes"}, "the wurtzite phase's d33 with its plane clamped, in pm/V": {"r²SCAN+rVV10": 5.7, "r²SCAN": 5.49, "PBEsol": 6.44, "LDA": 6.48, "HSE06": 5.69, "methods_agree_on_the_sign": "yes"}, "the wurtzite phase's thickness coupling kt², in %": {"r²SCAN+rVV10": 9.2, "r²SCAN": 8.7, "PBEsol": 9.9, "LDA": 10.5, "HSE06": 8.9, "methods_agree_on_the_sign": "yes"}, "the wurtzite phase's C33, in GPa": {"r²SCAN+rVV10": -157, "r²SCAN": -156, "PBEsol": -146, "LDA": -154, "HSE06": -157, "methods_agree_on_the_sign": "yes"}}, "r²SCAN+rVV10_structure_of_the_wurtzite_phase": {"cell_A": [[9.967, 0.0, 0.0], [0.0, 11.509, 0.0], [0.0, 0.0, 10.242]], "fractional_positions": {"Al": "0.9990 0.0147 0.9983; 0.1664 0.2417 0.0003; 0.9965 0.1575 0.2494; 0.9920 0.0111 0.5044; 0.1463 0.2557 0.5024; 0.9925 0.1713 0.7515; 0.1602 0.4117 0.7525; 0.9898 0.6743 0.2638; 0.1529 0.9287 0.2608; 0.9867 0.4948 0.5144; 0.9913 0.6704 0.7434; 0.1563 0.9222 0.7514; 0.3316 0.1690 0.2659; 0.5098 0.4054 0.2624; 0.5153 0.2479 0.4944; 0.3399 0.4938 0.0099; 0.5039 0.7451 0.9963; 0.5169 0.9205 0.2625; 0.5190 0.7504 0.5081; 0.5097 0.9088 0.7432; 0.8315 0.2449 0.9940; 0.6741 0.1581 0.2632; 0.6789 0.9965 0.5043; 0.8328 0.2480 0.5074; 0.6764 0.1621 0.7422; 0.8292 0.4116 0.7478; 0.6559 0.4968 0.9961; 0.8406 0.9222 0.2624; 0.6804 0.5019 0.5092; 0.8286 0.7510 0.5098; 0.6746 0.6679 0.7485; 0.8418 0.9242 0.7431", "Yb": "0.1560 0.4085 0.2356; 0.9923 0.4946 0.9763; 0.1520 0.7583 0.0059; 0.1548 0.7570 0.4909; 0.3365 0.9952 0.0079; 0.5051 0.2549 0.0093; 0.3409 0.9994 0.4827; 0.3274 0.1636 0.7322; 0.5077 0.4154 0.7375; 0.3415 0.6744 0.2378; 0.3310 0.4917 0.4843; 0.3338 0.6714 0.7519; 0.6717 0.9997 0.9957; 0.8302 0.4093 0.2502; 0.8268 0.7589 0.9896; 0.6717 0.6677 0.2487", "N": "0.9967 0.0021 0.1897; 0.1648 0.2219 0.1882; 0.9906 0.1693 0.4392; 0.1333 0.4115 0.4466; 0.0001 0.0111 0.6897; 0.1387 0.2588 0.6877; 0.9993 0.1756 0.9401; 0.1856 0.4037 0.9523; 0.9904 0.5264 0.1865; 0.1480 0.7650 0.2282; 0.9732 0.6530 0.4514; 0.1422 0.9384 0.4401; 0.9959 0.4986 0.7093; 0.1450 0.7616 0.7076; 0.9926 0.6686 0.9222; 0.1491 0.9354 0.9362; 0.3397 0.0008 0.2345; 0.5051 0.2401 0.2261; 0.3276 0.1943 0.4551; 0.5301 0.4097 0.4509; 0.3342 0.9740 0.6999; 0.5217 0.2347 0.6790; 0.3248 0.1711 0.9440; 0.4950 0.4305 0.9458; 0.3516 0.4823 0.2070; 0.5115 0.7775 0.1771; 0.3551 0.6804 0.4561; 0.5328 0.9053 0.4448; 0.3117 0.4905 0.6942; 0.5247 0.7521 0.6899; 0.3395 0.6581 0.9779; 0.5043 0.8942 0.9248; 0.6749 0.0010 0.2129; 0.8332 0.2273 0.1830; 0.6763 0.1604 0.4487; 0.8315 0.4108 0.4650; 0.6734 0.9984 0.6935; 0.8334 0.2486 0.6927; 0.6792 0.1726 0.9253; 0.8047 0.4028 0.9376; 0.6491 0.4871 0.1816; 0.8492 0.7679 0.2034; 0.6733 0.6634 0.4601; 0.8399 0.9168 0.4522; 0.6903 0.5119 0.6914; 0.8329 0.7573 0.6989; 0.6510 0.6539 0.9380; 0.8556 0.9348 0.9252"}}, "run_times": ["one phase's search with PET-MAD, and its r²SCAN+rVV10 relaxations in our DFT code (96 atoms): 183 s on 4 vCPUs (AMD EPYC).", "one phase's search with PET-MAD, and its r²SCAN+rVV10 relaxations in our DFT code (96 atoms): 157 s on 8 vCPUs (AMD EPYC).", "r²SCAN+rVV10 relaxations and responses to fields and strains, for 1 phase, in our DFT code (96 atoms): 960 s on 8 vCPUs (AMD EPYC).", "the phases relaxed again in r²SCAN, in our DFT code, with steps from PET-MAD (96 atoms): 63 s on 4 vCPUs (AMD EPYC).", "r²SCAN relaxations and responses to fields and strains, for 1 phase, in our DFT code (96 atoms): 621 s on 8 vCPUs (AMD EPYC).", "the phases relaxed again in PBEsol, in our DFT code, with steps from PET-MAD (96 atoms): 71 s on 4 vCPUs (AMD EPYC).", "PBEsol relaxations and responses to fields and strains, for 1 phase, in our DFT code (96 atoms): 474 s on 8 vCPUs (AMD EPYC).", "the phases relaxed again in LDA, in our DFT code, with steps from PET-MAD (96 atoms): 43 s on 4 vCPUs (AMD EPYC).", "LDA relaxations and responses to fields and strains, for 1 phase, in our DFT code (96 atoms): 366 s on 8 vCPUs (AMD EPYC).", "HSE06 relaxations and responses to fields and strains, for 1 phase, in our DFT code (96 atoms): 148 s on one H200."]}